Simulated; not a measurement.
{"material": "amorphous SiO₂/largely crystalline HfO₂ with an oxide layer of Sr", "family": "dipole layers between amorphous silica and largely crystalline hafnia", "design": {"dopant": "Sr", "codopant": null, "share": 50}, "added_cations_1e14_per_cm2": {"Sr": 7.26}, "method": "Learned potentials made this structure. NEP89 quenched the two films, and PET-MAD relaxed them, and then, with every mass set to 25 u, melted the middle of the stack at 5000 K, held it at 3200 K for 4.5 ps, cooled it to 1400 K in 9 ps and then to 100 K, and relaxed it. r²SCAN at 500 eV (PAW, Γ point, dipole correction) then relaxed it for up to 12 steps, towards 0.12 eV/Å. Atoms tagged 0 stayed where the potentials put them, and those tagged 2 moved as one body. The undoped stacks' and crystalline oxides' values were calculated beforehand in the DFT code, with the same PAW files. A threshold shift is the vacuum step of a blank, which is the same stack with a layer of HfO₂, less this stack's.", "check_against_measurements": "This method missed its check: for six elements, differences between mean shifts were 0.32 V off, where 0.25 was allowed and predicting no change gives 0.44. That supports a large change's direction, and not its size. The other quantities are unchecked. Measured with Sr alone, in other stacks: the most negative of five caps of unknown dose (Kirsch et al., Applied Physics Letters, 2008), whose shifts were 0.25 to 0.6 V in size (Sivasubramani et al., VLSI Symposium 2007).", "limits": "There is no silicon channel, gate metal or fixed charge, and the layer was put at the interface by hand. The potentials have no explicit long-range electrostatics. PET-MAD's energies favour large dipoles more than r²SCAN's do, so it probably exaggerates differences between layers. The slab's free faces can set its gap. The melt's height is fixed by an assumed volume for each oxide, which the added thickness mostly repeats.", "note": "This is one small glass. Its step scatters from glass to glass by 0.6 to 1.2 V, depending on the layer, so only the mean of many is a prediction. A state's shares are as the DFT code divides it among the atoms, and another division would give other shares.", "zero_of_the_shifts": "The blank only adds HfO₂ to HfO₂, which should shift nothing, yet its vacuum step lies 0.26 ± 0.05 V from that of the stack with no layer, for an unknown cause. So the zero of these shifts is unsure by about that much, and those from the blank were mostly more negative than the measured ones.", "threshold_shift_of_all_cells_V": {"mean": -1.185, "standard_error": 0.085, "cells": 127, "mean_from_the_stack_with_no_layer": -0.909}, "r2SCAN": {"vacuum_step_hafnia_less_silica_eV": 0.077, "slab_gap_eV": 3.992, "highest_filled_state_shares": {"Si": 0.02, "O": 0.93, "Hf": 0.04, "Sr": 0.01}, "lowest_empty_state_shares": {"Si": 0.17, "O": 0.73, "Hf": 0.01, "Sr": 0.1}, "threshold_shift_V": -2.382, "largest_force_left_eV_per_angstrom": 0.072, "dopants": {"Sr": {"effective_coordination_number": 5.39, "oxygen_bond_angstrom": 2.537, "share_of_its_oxygens_on_Si": 0.68, "share_of_its_oxygens_on_Hf": 0.61}}, "Si_O_Si_bridges": 40, "oxygens_on_one_Si": 16, "O_O_bonds": 0}, "structure_from_the_learned_potentials": {"cell_angstrom": [10.5, 10.5, 29.0], "elements": "Si O Si Si Si O O Si O O Si O O O O O Si O Si O O O O Si O Si Si O O O O Si O O O Si Si Si O O O Si Si Si Si O Si O O O O O O Si O O Si O O O O O O O O O Si O O Si O O Hf Hf O O O O Hf O Hf O O O O O O O Hf O O O O Hf Hf O O O Hf Hf O O Hf Hf O O O Hf O O O O O O O Hf Hf O Hf O O O O O O O O Hf O Hf O Hf Hf O O Hf O Hf O Hf O Hf Hf O Sr O O Sr O Sr O O Sr Sr Sr O Sr O Sr O", "tags": "0001010000011000011101010110001101000011101101101010110000110100111010112122212111221112112122221221222122112211222122111122111212112112212211111111111111111111", "positions_angstrom": [[4.517, 4.554, 6.167], [3.075, 4.313, 6.86], [4.161, 9.939, 6.184], [5.205, 8.343, 15.552], [8.043, 7.101, 6.25], [4.345, 0.579, 10.168], [4.951, 3.144, 5.511], [3.866, 0.668, 8.665], [1.1, 3.578, 8.527], [8.564, 9.489, 8.616], [5.426, 1.963, 6.528], [10.024, 9.804, 10.974], [10.408, 3.467, 13.092], [9.339, 2.092, 8.255], [1.422, 2.11, 6.42], [8.844, 5.83, 5.653], [1.598, 0.598, 7.001], [7.528, 7.157, 14.466], [0.535, 0.437, 14.908], [0.524, 9.948, 16.236], [9.036, 8.365, 6.312], [4.008, 5.364, 11.515], [6.899, 2.22, 7.093], [9.654, 6.696, 11.71], [2.257, 0.732, 8.479], [5.6, 5.347, 11.107], [8.701, 9.119, 10.246], [7.51, 6.721, 7.748], [4.508, 1.939, 7.882], [8.569, 0.456, 6.359], [10.472, 7.768, 12.607], [9.285, 2.912, 14.164], [5.689, 4.797, 7.274], [2.957, 5.393, 13.982], [2.621, 10.382, 5.965], [6.006, 6.187, 8.046], [9.541, 4.578, 6.369], [8.461, 1.982, 6.874], [5.728, 6.044, 9.624], [6.216, 3.878, 11.249], [1.998, 9.498, 12.107], [9.264, 9.726, 7.148], [3.247, 4.473, 12.638], [3.734, 5.376, 15.481], [1.624, 3.633, 6.974], [10.36, 10.056, 13.648], [0.434, 9.316, 12.276], [5.227, 0.574, 5.713], [8.608, 5.8, 12.538], [0.638, 4.596, 6.11], [1.986, 3.776, 11.796], [5.017, 7.252, 7.326], [6.533, 4.72, 13.997], [7.214, 6.025, 13.371], [9.304, 4.631, 8.002], [4.519, 5.859, 5.176], [5.155, 7.275, 5.699], [0.322, 10.137, 7.193], [5.699, 1.028, 12.464], [5.286, 9.03, 14.104], [6.736, 7.377, 5.315], [5.43, 4.908, 18.261], [4.384, 8.617, 5.278], [4.37, 9.854, 7.824], [8.957, 7.5, 10.47], [9.989, 3.305, 10.493], [0.369, 4.049, 11.687], [8.979, 3.137, 5.852], [4.402, 3.978, 15.904], [10.008, 3.449, 8.888], [4.05, 3.187, 13.148], [0.264, 5.604, 11.263], [3.623, 2.976, 22.304], [3.638, 8.932, 18.464], [8.866, 1.565, 21.818], [3.625, 1.604, 23.778], [1.876, 4.094, 22.001], [1.984, 2.801, 17.91], [0.124, 2.979, 22.299], [7.383, 8.189, 20.085], [3.692, 3.975, 18.008], [0.164, 2.841, 20.224], [5.372, 1.565, 21.818], [3.621, 6.864, 23.749], [8.885, 3.011, 17.968], [10.371, 0.562, 19.159], [4.652, 6.763, 15.459], [1.878, 9.35, 21.99], [5.298, 6.215, 19.698], [6.644, 8.734, 16.36], [7.124, 4.424, 23.822], [8.186, 6.018, 17.642], [3.62, 4.422, 23.824], [0.127, 8.234, 22.27], [5.372, 5.572, 23.388], [8.872, 4.091, 22.007], [7.06, 2.766, 20.219], [3.63, 9.66, 23.808], [8.877, 0.309, 23.396], [6.883, 9.211, 18.48], [5.372, 4.092, 22.012], [0.126, 4.424, 23.816], [7.126, 8.23, 22.274], [1.687, 6.642, 19.709], [0.123, 6.864, 23.742], [5.369, 6.819, 21.796], [3.63, 2.554, 20.091], [8.705, 6.551, 19.619], [5.381, 9.348, 21.993], [1.876, 6.824, 21.792], [5.086, 10.205, 19.064], [2.616, 5.49, 16.661], [7.121, 1.606, 23.779], [0.128, 9.661, 23.808], [0.126, 1.605, 23.769], [8.865, 1.977, 19.525], [3.628, 8.231, 22.271], [7.121, 6.864, 23.75], [6.078, 2.775, 13.427], [1.834, 7.898, 18.036], [8.108, 2.271, 13.225], [8.951, 4.036, 15.218], [8.868, 6.82, 21.792], [7.13, 9.661, 23.813], [3.26, 5.354, 19.521], [3.503, 7.897, 20.18], [2.274, 10.42, 18.729], [1.875, 5.572, 23.38], [5.365, 7.714, 18.379], [7.121, 2.978, 22.305], [7.412, 0.576, 18.931], [5.529, 1.612, 19.632], [8.873, 5.572, 23.382], [3.992, 9.109, 16.405], [7.147, 5.569, 20.139], [5.379, 0.31, 23.397], [1.88, 1.567, 21.816], [0.318, 9.374, 18.295], [8.876, 9.349, 21.99], [1.879, 0.31, 23.394], [10.307, 6.854, 15.901], [1.719, 1.734, 19.571], [8.515, 7.312, 16.259], [0.151, 8.17, 20.057], [3.963, 1.254, 15.933], [4.972, 2.321, 17.885], [0.039, 5.635, 19.302], [7.419, 10.431, 14.038], [6.203, 6.524, 12.126], [5.1, 8.995, 11.707], [6.155, 1.809, 15.109], [8.889, 8.668, 17.838], [0.064, 4.45, 17.034], [1.8, 7.821, 15.376], [6.684, 1.57, 10.38], [7.368, 9.665, 10.947], [2.935, 1.232, 12.183], [2.011, 0.904, 14.52], [6.949, 3.758, 16.71], [9.946, 1.648, 15.029]]}, "structure_after_r2SCAN": {"cell_angstrom": [10.5, 10.5, 29.0], "elements": "Si O Si Si Si O O Si O O Si O O O O O Si O Si O O O O Si O Si Si O O O O Si O O O Si Si Si O O O Si Si Si Si O Si O O O O O O Si O O Si O O O O O O O O O Si O O Si O O Hf Hf O O O O Hf O Hf O O O O O O O Hf O O O O Hf Hf O O O Hf Hf O O Hf Hf O O O Hf O O O O O O O Hf Hf O Hf O O O O O O O O Hf O Hf O Hf Hf O O Hf O Hf O Hf O Hf Hf O Sr O O Sr O Sr O O Sr Sr Sr O Sr O Sr O", "tags": "0001010000011000011101010110001101000011101101101010110000110100111010112122212111221112112122221221222122112211222122111122111212112112212211111111111111111111", "positions_angstrom": [[4.517, 4.554, 6.167], [3.075, 4.313, 6.86], [4.161, 9.939, 6.184], [4.641, 8.934, 15.348], [8.043, 7.101, 6.25], [4.318, 0.643, 10.169], [4.951, 3.144, 5.511], [3.866, 0.668, 8.665], [1.1, 3.578, 8.527], [8.564, 9.489, 8.616], [5.426, 1.963, 6.528], [9.891, 10.031, 10.903], [10.161, 3.81, 13.073], [9.339, 2.092, 8.255], [1.422, 2.11, 6.42], [8.844, 5.83, 5.653], [1.598, 0.598, 7.001], [7.128, 7.772, 14.286], [0.218, 0.89, 14.744], [0.198, 10.48, 16.097], [9.036, 8.365, 6.312], [3.802, 5.669, 11.41], [6.899, 2.22, 7.093], [9.446, 6.968, 11.776], [2.257, 0.732, 8.479], [5.407, 5.617, 11.096], [8.55, 9.341, 10.253], [7.51, 6.721, 7.748], [4.508, 1.939, 7.882], [8.569, 0.456, 6.359], [10.39, 8.028, 12.568], [8.946, 3.305, 14.061], [5.689, 4.797, 7.274], [2.572, 5.851, 13.766], [2.621, 10.382, 5.965], [6.006, 6.187, 8.046], [9.541, 4.578, 6.369], [8.461, 1.982, 6.874], [5.648, 6.154, 9.585], [6.015, 4.166, 11.317], [1.855, 9.794, 12.055], [9.264, 9.726, 7.148], [2.968, 4.838, 12.542], [3.256, 5.95, 15.3], [1.624, 3.633, 6.974], [10.188, 10.358, 13.537], [0.297, 9.596, 12.205], [5.227, 0.574, 5.713], [8.398, 6.166, 12.69], [0.638, 4.596, 6.11], [1.76, 4.095, 11.695], [5.017, 7.252, 7.326], [6.19, 5.232, 14.009], [6.941, 6.481, 13.352], [9.304, 4.631, 8.002], [4.519, 5.859, 5.176], [5.155, 7.275, 5.699], [0.322, 10.137, 7.193], [5.45, 1.488, 12.471], [4.787, 9.567, 13.883], [6.736, 7.377, 5.315], [4.843, 5.703, 18.04], [4.384, 8.617, 5.278], [4.37, 9.854, 7.824], [8.69, 7.744, 10.575], [9.882, 3.404, 10.48], [0.147, 4.293, 11.65], [8.979, 3.137, 5.852], [3.89, 4.561, 15.773], [10.008, 3.449, 8.888], [3.772, 3.59, 13.132], [-0.076, 5.819, 11.19], [3.033, 3.754, 22.101], [3.065, 9.623, 18.23], [8.276, 2.343, 21.616], [3.035, 2.382, 23.575], [1.285, 4.872, 21.799], [1.451, 3.484, 17.706], [-0.466, 3.758, 22.096], [6.833, 8.907, 19.852], [3.156, 4.67, 17.89], [-0.402, 3.572, 20.024], [4.781, 2.344, 21.615], [3.03, 7.642, 23.546], [8.33, 3.726, 17.833], [9.817, 1.295, 18.938], [4.179, 7.332, 15.247], [1.288, 10.129, 21.787], [4.704, 6.963, 19.514], [6.068, 9.372, 16.136], [6.533, 5.202, 23.619], [7.61, 6.758, 17.512], [3.03, 5.2, 23.621], [-0.464, 9.012, 22.067], [4.781, 6.35, 23.185], [8.282, 4.869, 21.804], [6.481, 3.501, 20.016], [3.039, 10.438, 23.605], [8.286, 1.088, 23.193], [6.331, 9.926, 18.25], [4.781, 4.87, 21.809], [-0.465, 5.202, 23.614], [6.536, 9.009, 22.071], [1.106, 7.365, 19.536], [-0.468, 7.642, 23.539], [4.779, 7.597, 21.593], [3.056, 3.303, 19.881], [8.11, 7.206, 19.502], [4.79, 10.127, 21.79], [1.285, 7.602, 21.589], [4.512, 10.975, 18.618], [2.096, 6.147, 16.422], [6.53, 2.384, 23.576], [-0.463, 10.44, 23.605], [-0.465, 2.383, 23.566], [8.3, 2.673, 19.371], [3.037, 9.01, 22.069], [6.53, 7.642, 23.548], [5.797, 3.256, 13.414], [1.28, 8.558, 17.855], [7.788, 2.709, 13.073], [8.566, 4.417, 15.1], [8.277, 7.598, 21.59], [6.54, 10.439, 23.61], [2.685, 6.093, 19.348], [2.934, 8.658, 19.98], [1.712, 11.111, 18.572], [1.285, 6.35, 23.178], [4.805, 8.449, 18.197], [6.53, 3.756, 22.102], [6.841, 1.253, 18.861], [4.988, 2.292, 19.469], [8.283, 6.35, 23.18], [3.403, 9.68, 16.152], [6.532, 6.271, 19.995], [4.788, 1.088, 23.194], [1.289, 2.346, 21.614], [-0.214, 10.083, 18.124], [8.285, 10.127, 21.788], [1.288, 1.088, 23.191], [9.763, 7.444, 15.812], [1.14, 2.446, 19.379], [8.008, 8.012, 16.132], [-0.441, 8.901, 19.851], [3.512, 1.936, 15.888], [4.502, 3.097, 17.767], [-0.534, 6.342, 19.175], [6.968, 10.894, 14.1], [6.006, 6.857, 12.013], [4.928, 9.169, 11.574], [5.803, 2.321, 15.113], [8.338, 9.526, 17.51], [-0.449, 5.108, 16.915], [1.284, 8.328, 15.222], [6.628, 1.874, 10.52], [7.215, 9.982, 10.858], [2.905, 1.46, 12.206], [1.655, 1.468, 14.367], [6.436, 4.458, 16.617], [9.505, 1.967, 14.855]]}, "run_times": ["melt and quench of 2 cells with the learned potential PET-MAD, 64 runs (160 atoms): 2,060 to 5,392 s each on 4 vCPUs (AMD EPYC, Intel Xeon).", "r²SCAN relaxation, 127 runs (160 atoms): 83 to 706 s each on 16 vCPUs (AMD EPYC, Intel Xeon).", "HSE06 single point, 4 runs (160 atoms): 406 to 810 s each on 16 vCPUs (AMD EPYC, Intel Xeon)."]}